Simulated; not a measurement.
{"formula": "Tl8Pb", "space_group": "I4/mmm", "property": "electric field gradients and quadrupole couplings", "method": {"name": "r²SCAN", "program": "dft", "known_error": "In our tests on 74 crystals, 83 quadrupole couplings of various elements lay typically 10% from the measured ones, and within 25% four times in five, though small ones can be far off."}, "notes": ["The gradients are for atoms at rest. Vzz is the tensor's principal value of largest size. A site's number counts its element's sites in the structure's order.", "Spin–orbit coupling is left out, which can move the gradients at and beside Tl and Pb. In our tests it moved some heavy elements' by next to nothing, and Bi's in Bi₂Se₃ by over half."], "values": {"sites": {"Tl1": {"Vzz_1e21_V_per_m2": -2.89, "asymmetry": 0.54}, "Tl2": {"Vzz_1e21_V_per_m2": null}, "Pb": {"Vzz_1e21_V_per_m2": 7.87, "asymmetry": 0.0, "Vzz_axis": "along c"}}}, "structure": {"cell": {"a": 11.878, "c": 3.863}, "sites": [["Tl", "8h", 0.3335, 0.3335, 0], ["Tl", "8i", 0.3338, 0, 0], ["Pb", "2a", 0, 0, 0]], "relaxed_in": "r²SCAN", "starting_structure": "a calculated one from the Alexandria database"}, "ground_state": {"method": "r²SCAN", "program": "dft", "energy_above_hull_meV_per_atom": 11, "magnetic_order": "none"}, "notes_on_the_results": {"notes": ["In 10²¹ V/m², Vzz comes out as −2.66 (asymmetry 0.19) at Tl2. That isn't given as a value, since it changes much with the k-points.", "By Löwdin's projections, Pb's p orbital along the axis of Vzz holds 0.69 electrons, and the two across it 0.71 each on average. These counts move charge from anions to cations, so they compare only between sites with like neighbours, and to about 0.03 electron. In our tests an imbalance of under 0.2 electron followed the gradient poorly.", "At Tl1, a coarser mesh of k-points may change the gradient by up to a quarter, or by 0.04 × 10²¹ V/m² where it is small.", "We haven't compared a gradient at Tl1 and Pb with measurement, so the known error doesn't cover it."]}, "run_times": {"this_property": ["r²SCAN single point with electric field gradients, 2 runs (9 atoms): 9 s (768 k-points) and 18 s (1,536 k-points) on 16 vCPUs (Intel Xeon).", "r²SCAN single point (9 atoms, 375 k-points): 35 s on 4 vCPUs (Intel Xeon).", "Together these used 9.5 vCPU-minutes."]}}